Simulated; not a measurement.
{"formula": "Na2UZr2Se6", "space_group": "C2/m", "property": "electric field gradients and quadrupole couplings", "method": {"name": "r²SCAN+rVV10", "program": "dft", "known_error": "In our tests on 74 crystals, none a known magnet or with a U, 83 quadrupole couplings lay typically 10% from the measured ones, but small ones can be far off, and in four salts with nearly degenerate d orbitals Fe's Mössbauer splittings were mostly 1.6 to 3 times too large."}, "notes": ["The gradients are for atoms at rest. Vzz is the tensor's principal value of largest size. A coupling is the size of eQVzz/h, for the isotope's tabulated quadrupole moment Q (Stone, IAEA, INDC(NDS)-0833, 2021). A site's number counts its element's sites in the structure's order.", "Spin–orbit coupling is left out, which can move the gradients at and beside U. In our tests it moved some heavy elements' by next to nothing, and Bi's in Bi₂Se₃ by over half.", "The gradients are those of the magnetic state, whose order, uneven filling of the orbitals or slight distortion can give a site a gradient or an asymmetry that the structure's symmetry forbids. Where it makes a site's atoms differ, the largest is given. An NQR line leaves out the hyperfine field of that order, which would split it.", "The remaining notes are on the crystal's structure and ground state.", "A partly filled 5f shell has several states in r²SCAN, and a calculation can end in one that is up to 0.1 eV per atom above the lowest, with another gap and another ranking of the magnetic orders. In our tests, r²SCAN's volumes for metals with moments on uranium ran from 4% too small to 7% too large.", "DFT can miss strong correlation in the 5f bands of uranium, so the real states at the Fermi level may be quite different.", "r²SCAN+rVV10 can give a metal moments that are too large, or that the real one lacks, and can choose the wrong order."], "caution": "Some of these results are doubtful; see the notes after them.", "values": {"sites": {"Na": {"Vzz_1e21_V_per_m2": -0.18, "asymmetry": 0.4, "Vzz_axis": "at 43° to its shortest bond (to Se)", "isotope": "23Na", "quadrupole_coupling_size_MHz": 0.447, "highest_NQR_line_MHz": 0.229}, "U": {"Vzz_1e21_V_per_m2": null}, "Zr": {"Vzz_1e21_V_per_m2": -1.82, "asymmetry": 0.12, "isotope": "91Zr", "quadrupole_coupling_size_MHz": 7.75, "highest_NQR_line_MHz": 2.32}, "Se1": {"Vzz_1e21_V_per_m2": -4.43, "asymmetry": 0.02}, "Se2": {"Vzz_1e21_V_per_m2": -3.69, "asymmetry": 0.21}}}, "structure": {"cell": {"a": 6.756, "b": 11.813, "c": 7.335, "beta": 107.57}, "sites": [["Na", "4g", 0, 0.1617, 0], ["U", "2c", 0, 0, 0.5], ["Zr", "4h", 0, 0.3334, 0.5], ["Se", "4i", 0.2781, 0, 0.2682], ["Se", "8j", 0.2499, 0.1748, 0.7303]], "relaxed_in": "r²SCAN+rVV10", "starting_structure": "a calculated one from the Alexandria database"}, "ground_state": {"method": "r²SCAN+rVV10", "program": "dft", "energy_above_hull_meV_per_atom": 30, "magnetic_order": "antiferromagnetic"}, "notes_on_the_results": {"notes": ["In 10²¹ V/m², Vzz comes out as +3.42 (asymmetry 0.67) at U. That isn't given as a value, since the f shell may be partly filled, and this calculation can't be relied on for which of its orbitals are filled.", "At Zr, Se1 and Se2, a coarser mesh of k-points may change the gradient by up to a quarter, or by 0.04 × 10²¹ V/m² where it is small.", "The remaining notes are on the crystal's structure and ground state.", "The ground state's moments on uranium are the spins alone, without the orbital moments that spin–orbit coupling brings. The real moments on uranium, and their order, may be quite different, and in many such metals they vanish."]}, "run_times": {"this_property": ["r²SCAN+rVV10 single point with electric field gradients, 2 runs (22 atoms, spin-polarised): 2.8 min (180 k-points) and 5.3 min (400 k-points) on 16 vCPUs (Intel Xeon)."]}}